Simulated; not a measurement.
{"formula": "Sr2LaGa11O20", "space_group": "Cm", "property": "band gap under pressure", "method": {"name": "r²SCAN, from cells of slightly less and more volume with the shape and atoms relaxed, at 0 K", "program": "dft", "known_error": "In our tests of r²SCAN on nine mostly stiff crystals without moments, the gap's dE/d ln V was on average 1.0 eV from the measured one and its dE/dP 7 meV per GPa, though a soft crystal's error per GPa can be many times that."}, "notes": ["The remaining notes are on the crystal's structure and ground state.", "The gap in r²SCAN is typically 20 to 30% too narrow, by our tests."], "structure": {"cell": {"a": 15.292, "b": 11.657, "c": 5.089, "beta": 108.03}, "sites": [["Sr", "2a", -0.004, 0, 0.0175], ["Sr", "2a", 0.2738, 0, 0.2961], ["La", "2a", 0.5632, 0, 0.5754], ["Ga", "2a", 0.7781, 0, 0.2927], ["Ga", "4b", 0.1384, 0.1353, 0.6445], ["Ga", "4b", 0.1421, 0.2829, 0.1303], ["Ga", "4b", 0.28, 0.3675, 0.7909], ["Ga", "4b", 0.4203, 0.2861, 0.4495], ["Ga", "4b", 0.4235, 0.1372, 0.9317], ["O", "2a", 0.1935, 0, 0.7876], ["O", "2a", 0.3811, 0, 0.7705], ["O", "2a", 0.7083, 0, 0.9053], ["O", "2a", 0.8433, 0, 0.678], ["O", "4b", 0.0206, 0.1344, 0.6529], ["O", "4b", 0.0421, 0.3642, 0.9158], ["O", "4b", 0.1352, 0.1395, 0.2789], ["O", "4b", 0.1952, 0.3836, 0.4101], ["O", "4b", 0.2044, 0.2479, 0.8809], ["O", "4b", 0.3552, 0.3822, 0.1761], ["O", "4b", 0.3572, 0.2492, 0.6983], ["O", "4b", 0.4325, 0.1414, 0.3013]], "relaxed_in": "r²SCAN", "starting_structure": "a calculated one from the Materials Project"}, "values": {"gap_slope_with_pressure_meV_per_GPa": 29.8, "gap_slope_with_log_volume_eV": -3.38, "least_direct_gap_slope_with_log_volume_eV": -3.18, "hydrostatic_bulk_modulus_GPa": 113}, "ground_state": {"method": "r²SCAN", "program": "dft", "energy_above_hull_meV_per_atom": 8, "band_gap_eV": 3.46, "magnetic_order": "none"}, "notes_on_the_results": {"notes": ["With 2% less and more volume (steps of 0.02 in ln V), and the shape and atoms relaxed, the pressure changes by +2.37 and −2.16 GPa, which is a bulk modulus of 113 GPa. Each 1% of volume changes a by 0.53%, b by 0.27% and c by 0.25%, and the angles too.", "The r²SCAN gap changes by +66 meV when squeezed and by −70 meV when stretched, so dE/d ln V is −3.38 eV and dE/dP is 29.8 meV per GPa.", "The least direct gap changes by +63 meV when squeezed and by −64 meV when stretched, so its dE/d ln V is −3.18 eV and its dE/dP is 28.0 meV per GPa."]}, "run_times": {"this_property": ["r²SCAN relaxation in a fixed cell, 7 runs (34 atoms, 96 k-points): from 64 s to 2.7 min (both of those: 5 steps) on 16 vCPUs, summing to 14 min.", "r²SCAN single point with band energies, 3 runs (34 atoms, 24 k-points): from 17 s (bands at 50 k-points) to 44 s (bands at 51 k-points) on 16 vCPUs, summing to 92 s.", "Together these used 4.1 vCPU-hours."]}}